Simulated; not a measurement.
{"formula": "SrCaSn", "space_group": "P-62m", "property": "spin–orbit splittings at the band edges", "method": {"name": "r²SCAN with spin–orbit coupling", "program": "dft", "known_error": "In our tests on 11 semiconductors with no atom heavier than tellurium, r²SCAN's split-off energies were typically 5% under the measured ones (in Carrier and Wei, arXiv:cond-mat/0403409), while its gaps are usually too narrow, and its spin splittings have had only one test against measurement (Sakano et al., arXiv:1205.3005)."}, "notes": ["The bands, and so the gap, were made self-consistent with spin–orbit coupling, with no atom moved."], "caution": "Some of these results are doubtful; see the notes after them.", "values": {"r²SCAN_gap_without_the_coupling_eV": 0.16, "r²SCAN_gap_with_the_coupling_eV": 0.13, "valence_top_at": "Γ", "conduction_bottom_at": "Γ", "valence_spin_splitting_meV": 0, "valence_spin_splitting_coefficient_α_eV_Å": "under 0.05", "conduction_spin_splitting_meV": 0, "conduction_spin_splitting_coefficient_α_eV_Å": "under 0.05"}, "structure": {"cell": {"a": 8.489, "c": 5.063}, "sites": [["Sr", "3f", 0.4211, 0, 0], ["Ca", "3g", 0.7461, 0, 0.5], ["Sn", "1a", 0, 0, 0], ["Sn", "2d", "1/3", "2/3", 0.5]], "relaxed_in": "r²SCAN", "starting_structure": "a calculated one from the Open Quantum Materials Database"}, "ground_state": {"method": "r²SCAN", "program": "dft", "energy_above_hull_meV_per_atom": 31, "magnetic_order": "none"}, "notes_on_the_results": {"notes": ["Without the coupling, the valence edge at Γ has three levels within 375 meV. With it, the second pair of levels there lies 300 meV lower than the first, and the third 535 meV lower. The closest fit to one threefold level has a split-off energy of 288 meV. That doesn't count as a value, since levels so far apart may be unrelated, and fit by chance.", "Without the coupling, the conduction edge isn't a threefold level that lies clear of the other bands, so it gets no split-off energy.", "Spins at the valence edge: the band's two branches lie within 1 meV of each other. Near Γ they have no splitting that is linear in k, or one with a coefficient under 0.05 eV Å.", "Spins at the conduction edge: the band's two branches lie within 1 meV of each other. Near Γ they have no splitting that is linear in k, or one with a coefficient under 0.05 eV Å.", "The remaining notes are on the crystal's structure and ground state.", "The crystal lies 31 meV per atom above another structure of this formula, a measured one (COD 1528699) in space group Pnma.", "In r²SCAN, a gap as narrow as this crystal's is often half the real one, or less."]}, "run_times": {"this_property": ["r²SCAN+SOC single point with band energies (9 atoms, 96 k-points, with a search for the band edges over many further k-points): 54 s on 16 vCPUs (Intel Xeon)."]}}